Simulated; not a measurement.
{"formula": "DyHI2", "space_group": "R3m", "property": "refractive index and optical absorption", "method": {"name": "r²SCAN+rVV10 by independent particles, moved to HSE06's gap, without excitons, local fields, phonons or spin–orbit coupling", "program": "our DFT code", "known_error": "We have no test with 4f electrons held in the core, and in our tests on 54 other crystals with direct gaps over 1.2 eV, it missed the refractive index measured below the gap by 3% on average."}, "notes": ["The onsets share the error of HSE06's gap. In our tests on six semiconductors with 4f electrons in the core, HSE06's gap was narrower than the measured one, mostly an edge of absorption, by 0.35 eV on average and by up to 0.6.", "Coordinates of k are in the reciprocal axes of the conventional cell.", "The remaining notes are on the crystal's structure and ground state.", "Dy is calculated as trivalent, with its 4f electrons held in the core, so their moment and levels are left out. Its PAW file is pslibrary's, regenerated with an added f projector that was set by agreement with VASP.", "The gap in r²SCAN+rVV10 is usually too narrow, but the 4f levels that are left out, above all Pr's and Tb's, can really lie inside a wide gap, and make the real one narrower still.", "With spin–orbit coupling a gap in r²SCAN+rVV10 is usually too narrow, so it needn't be nearer the real one than the gap without.", "The ground state's values with spin–orbit coupling are our DFT code's without it, plus the changes that VASP finds in r²SCAN, since our DFT code can't add it with our PAW files that hold 4f electrons in the core."], "caution": "Some of these results are doubtful; see the notes after them.", "values": {"refractive_index_at_long_wavelengths": 2.33, "electronic_permittivity": 5.41, "refractive_index_at_589_nm": 2.43, "refractive_index_at_589_nm_by_polarisation": {"across c": 2.45, "along c": 2.41}, "birefringence_at_long_wavelengths": 0.025, "birefringence_at_589_nm": 0.04, "abbe_number": 17, "onset_of_direct_absorption_at_1_per_μm_eV": 4.01, "onset_above_band_gap_eV": 0.35, "onset_of_direct_absorption_at_10_per_μm_eV": 4.08, "direct_absorption_at_589_nm_per_μm": 0, "efficiency_of_an_ideal_solar_cell_0.5_μm_thick_by_direct_absorption_percent": 0.0}, "structure": {"cell": {"a": 3.969, "c": 23.123}, "sites": [["Dy", "3a", 0, 0, 0], ["H", "3a", 0, 0, 0.3333], ["I", "3a", 0, 0, 0.5756], ["I", "3a", 0, 0, 0.7576]], "relaxed_in": "r²SCAN+rVV10", "starting_structure": "a calculated one from the Alexandria database"}, "ground_state": {"method": "r²SCAN+rVV10", "program": "our DFT code", "energy_above_hull_meV_per_atom": 0, "magnetic_order_without_4f_moments": "none"}, "notes_on_the_results": {"notes": ["Every transition is moved up by 0.39 eV, which makes the least direct gap 3.96 eV, as in HSE06. The band gap in HSE06 is 3.66 eV, and without phonons nothing is absorbed between the two.", "The transition across r²SCAN+rVV10's least direct gap, at the zone-boundary point k = (0, 0, 1.5), is forbidden or nearly so: its Kane energy 2|p|²/m is under 0.01 eV. The first transition at that point whose mean Kane energy is 1 eV or more lies 0.11 eV higher.", "The polarisations' onsets lie close together: their spread, from where one reaches 1 per μm to where all do, is 0.08 eV.", "Up to 11 eV, the mean ε₂, smoothed by 0.1 eV, has peaks of 11 at 6.1 eV, 11 at 6.6 eV and 5.2 at 9.0 eV.", "Local fields would lower the index and the absorption most for light polarised perpendicular to its layers. In our tests on four layered semiconductors, that index less the one within the layers was 0.2 to 0.6 too high, so a large birefringence may be half the real one, and a small one many times too small or of the wrong sign. If p, d or f levels of I form a band edge, spin–orbit coupling mixes them, which can brighten a weak or forbidden transition, though not one that parity forbids. The 4f electrons of Dy are held in the core, so every transition from or to them is missing, and the real crystal can absorb light below these onsets.", "Spin–orbit coupling, which is left out, narrows the least direct gap by an estimated 0.18 eV, and may move the onsets by as much.", "The remaining notes are on the crystal's structure and ground state.", "The crystal's relaxation began in space group Cm with 4 atoms in the primitive cell, and ended within 0.03 Å of the higher symmetry of space group R3m.", "The ground state's band edges weren't searched for again with spin–orbit coupling, so its gap with that may be too wide."]}, "run_times": {"this_property": ["Our DFT code, HSE06 single point with band energies (4 atoms, 50 k-points, bands at 4 k-points): 24 s on 16 vCPUs (Intel Xeon).", "Our DFT code, r²SCAN+rVV10 single point with independent-particle optics (4 atoms, 147 k-points, 48 bands, k·p interpolation between the k-points): 41 s on 4 vCPUs (Intel Xeon).", "Our DFT code, r²SCAN+rVV10 single point with independent-particle optics (4 atoms, 147 k-points, 1 k-point for the optics, 16 empty bands): 28 s on 4 vCPUs (Intel Xeon).", "Together these used 11 vCPU-minutes."]}}